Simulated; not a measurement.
{"formula": "RbAl(NH2)4", "space_group": "P4/n", "property": "infrared spectrum", "method": {"name": "r²SCAN+rVV10, from the harmonic vibrations at Γ and the Born charges, with the response to a field in r²SCAN", "program": "dft", "known_error": "In our tests of r²SCAN on 200 measured infrared and Raman lines of 41 crystals, half of the frequencies were within 1.6% and nine in ten within 7%, soft ones worst, but no intensity was compared with a measurement."}, "notes": ["By symmetry, the optical modes are 10Ag + 10Bg + 11Eg, seen in Raman spectra alone; 10Au + 10Eu, seen in infrared spectra alone; and 9Bu, seen in neither.", "Only a few kinds of bond are examined in naming a mode's motion, so it may also stretch others.", "The lines are at their harmonic, transverse frequencies. Stability away from Γ wasn't calculated. Intensities are areas, averaged over directions and for a mole of the formula as it's written. A relative one has the largest as 100, and is null where symmetry forbids the line. Brackets give the direction of the field that is absorbed. Only the main shares of the kinetic energy are given.", "Harmonic stretches of bonds to H lie several per cent above the real ones.", "The remaining notes are on the crystal's structure and ground state.", "The gap in r²SCAN+rVV10 is typically 20 to 30% too narrow, by our tests."], "values": {"infrared_active_lines": 20, "strongest_line_cm-1": 3545, "its_intensity_km_per_mol": 576, "total_intensity_km_per_mol": 4003, "highest_polar_longitudinal_frequency_cm-1": 3551, "lines": [{"frequency_cm-1": 47, "symmetry": "Ag", "relative_intensity": null, "raman_active": true, "kinetic_energy": "Rb 100%"}, {"frequency_cm-1": 63, "symmetry": "Au (∥ c)", "relative_intensity": 4, "raman_active": false, "kinetic_energy": "Rb 51%, N 29%"}, {"frequency_cm-1": 68, "symmetry": "Eg", "relative_intensity": null, "raman_active": true, "kinetic_energy": "Rb 90%"}, {"frequency_cm-1": 96, "symmetry": "Bg", "relative_intensity": null, "raman_active": true, "kinetic_energy": "N 60%, Al 33%", "motion": "shifts NH₂ groups"}, {"frequency_cm-1": 103, "symmetry": "Eu (⊥ c)", "relative_intensity": 19, "raman_active": false, "kinetic_energy": "Rb 49%, N 35%"}, {"frequency_cm-1": 121, "symmetry": "Bu", "relative_intensity": null, "raman_active": false, "kinetic_energy": "N 97%", "motion": "shifts NH₂ groups"}, {"frequency_cm-1": 131, "symmetry": "Eg", "relative_intensity": null, "raman_active": true, "kinetic_energy": "N 66%, Al 27%", "motion": "shifts NH₂ groups"}, {"frequency_cm-1": 136, "symmetry": "Ag", "relative_intensity": null, "raman_active": true, "kinetic_energy": "N 93%", "motion": "shifts NH₂ groups"}, {"frequency_cm-1": 150, "symmetry": "Eu (⊥ c)", "relative_intensity": 28, "raman_active": false, "kinetic_energy": "N 91%", "motion": "shifts NH₂ groups"}, {"frequency_cm-1": 159, "symmetry": "Eg", "relative_intensity": null, "raman_active": true, "kinetic_energy": "N 80%", "motion": "shifts NH₂ groups"}, {"frequency_cm-1": 203, "symmetry": "Bg", "relative_intensity": null, "raman_active": true, "kinetic_energy": "N 95%", "motion": "shifts NH₂ groups"}, {"frequency_cm-1": 206, "symmetry": "Au (∥ c)", "relative_intensity": 10, "raman_active": false, "kinetic_energy": "N 90%", "motion": "shifts NH₂ groups"}, {"frequency_cm-1": 248, "symmetry": "Bu", "relative_intensity": null, "raman_active": false, "kinetic_energy": "N 62%, H 38%", "motion": "shifts NH₂ groups"}, {"frequency_cm-1": 276, "symmetry": "Ag", "relative_intensity": null, "raman_active": true, "kinetic_energy": "N 74%, H 26%", "motion": "shifts NH₂ groups"}, {"frequency_cm-1": 285, "symmetry": "Eu (⊥ c)", "relative_intensity": 33, "raman_active": false, "kinetic_energy": "N 57%, Al 25%, H 17%", "motion": "shifts NH₂ groups"}, {"frequency_cm-1": 286, "symmetry": "Eg", "relative_intensity": null, "raman_active": true, "kinetic_energy": "N 56%, Al 25%, H 19%", "motion": "shifts NH₂ groups"}, {"frequency_cm-1": 297, "symmetry": "Au (∥ c)", "relative_intensity": 1, "raman_active": false, "kinetic_energy": "N 49%, H 32%, Al 20%", "motion": "shifts NH₂ groups"}, {"frequency_cm-1": 303, "symmetry": "Bg", "relative_intensity": null, "raman_active": true, "kinetic_energy": "N 56%, H 30%", "motion": "shifts NH₂ groups"}, {"frequency_cm-1": 424, "symmetry": "Bu", "relative_intensity": null, "raman_active": false, "kinetic_energy": "H 78%, N 22%", "motion": "turns NH₂ groups"}, {"frequency_cm-1": 465, "symmetry": "Ag", "relative_intensity": null, "raman_active": true, "kinetic_energy": "H 94%", "motion": "turns NH₂ groups"}, {"frequency_cm-1": 474, "symmetry": "Bg", "relative_intensity": null, "raman_active": true, "kinetic_energy": "H 96%", "motion": "turns NH₂ groups"}, {"frequency_cm-1": 488, "symmetry": "Eu (⊥ c)", "relative_intensity": 80, "raman_active": false, "kinetic_energy": "H 93%", "motion": "turns NH₂ groups"}, {"frequency_cm-1": 504, "symmetry": "Eg", "relative_intensity": null, "raman_active": true, "kinetic_energy": "H 86%", "motion": "turns NH₂ groups"}, {"frequency_cm-1": 517, "symmetry": "Au (∥ c)", "relative_intensity": 59, "raman_active": false, "kinetic_energy": "H 86%", "motion": "turns NH₂ groups"}, {"frequency_cm-1": 547, "symmetry": "Bu", "relative_intensity": null, "raman_active": false, "kinetic_energy": "H 100%", "motion": "turns NH₂ groups"}, {"frequency_cm-1": 557, "symmetry": "Eu (⊥ c)", "relative_intensity": 52, "raman_active": false, "kinetic_energy": "H 92%", "motion": "turns NH₂ groups"}, {"frequency_cm-1": 578, "symmetry": "Eg", "relative_intensity": null, "raman_active": true, "kinetic_energy": "H 91%", "motion": "turns NH₂ groups"}, {"frequency_cm-1": 583, "symmetry": "Ag", "relative_intensity": null, "raman_active": true, "kinetic_energy": "N 54%, H 45%"}, {"frequency_cm-1": 599, "symmetry": "Bu", "relative_intensity": null, "raman_active": false, "kinetic_energy": "N 86%", "motion": "shifts NH₂ groups"}, {"frequency_cm-1": 612, "symmetry": "Au (∥ c)", "relative_intensity": 26, "raman_active": false, "kinetic_energy": "H 74%, N 22%", "motion": "turns NH₂ groups"}, {"frequency_cm-1": 622, "symmetry": "Bg", "relative_intensity": null, "raman_active": true, "kinetic_energy": "H 97%", "motion": "turns NH₂ groups"}, {"frequency_cm-1": 626, "symmetry": "Ag", "relative_intensity": null, "raman_active": true, "kinetic_energy": "H 64%, N 36%"}, {"frequency_cm-1": 650, "symmetry": "Eu (⊥ c)", "relative_intensity": 71, "raman_active": false, "kinetic_energy": "N 42%, H 33%, Al 25%", "motion": "stretches Al–N"}, {"frequency_cm-1": 684, "symmetry": "Eg", "relative_intensity": null, "raman_active": true, "kinetic_energy": "H 44%, N 34%, Al 22%", "motion": "stretches Al–N"}, {"frequency_cm-1": 704, "symmetry": "Bg", "relative_intensity": null, "raman_active": true, "kinetic_energy": "N 46%, H 30%, Al 24%", "motion": "stretches Al–N"}, {"frequency_cm-1": 708, "symmetry": "Bu", "relative_intensity": null, "raman_active": false, "kinetic_energy": "H 87%", "motion": "turns NH₂ groups"}, {"frequency_cm-1": 717, "symmetry": "Au (∥ c)", "relative_intensity": 24, "raman_active": false, "kinetic_energy": "H 36%, N 33%, Al 32%", "motion": "stretches Al–N"}, {"frequency_cm-1": 736, "symmetry": "Eu (⊥ c)", "relative_intensity": 43, "raman_active": false, "kinetic_energy": "H 71%, Al 16%", "motion": "turns NH₂ groups"}, {"frequency_cm-1": 742, "symmetry": "Ag", "relative_intensity": null, "raman_active": true, "kinetic_energy": "H 85%, N 15%", "motion": "turns NH₂ groups"}, {"frequency_cm-1": 748, "symmetry": "Eg", "relative_intensity": null, "raman_active": true, "kinetic_energy": "H 65%, Al 19%, N 16%", "motion": "turns NH₂ groups"}, {"frequency_cm-1": 749, "symmetry": "Bg", "relative_intensity": null, "raman_active": true, "kinetic_energy": "H 59%, Al 26%, N 15%", "motion": "turns NH₂ groups"}, {"frequency_cm-1": 842, "symmetry": "Au (∥ c)", "relative_intensity": 44, "raman_active": false, "kinetic_energy": "H 77%", "motion": "turns NH₂ groups"}, {"frequency_cm-1": 1560, "symmetry": "Eu (⊥ c)", "relative_intensity": 35, "raman_active": false, "kinetic_energy": "H 91%", "motion": "bends NH₂ groups"}, {"frequency_cm-1": 1561, "symmetry": "Au (∥ c)", "relative_intensity": 9, "raman_active": false, "kinetic_energy": "H 90%", "motion": "bends NH₂ groups"}, {"frequency_cm-1": 1578, "symmetry": "Bg", "relative_intensity": null, "raman_active": true, "kinetic_energy": "H 91%", "motion": "bends NH₂ groups"}, {"frequency_cm-1": 1586, "symmetry": "Bu", "relative_intensity": null, "raman_active": false, "kinetic_energy": "H 93%", "motion": "bends NH₂ groups"}, {"frequency_cm-1": 1589, "symmetry": "Eg", "relative_intensity": null, "raman_active": true, "kinetic_energy": "H 91%", "motion": "bends NH₂ groups"}, {"frequency_cm-1": 1627, "symmetry": "Ag", "relative_intensity": null, "raman_active": true, "kinetic_energy": "H 92%", "motion": "bends NH₂ groups"}, {"frequency_cm-1": 3456, "symmetry": "Ag", "relative_intensity": null, "raman_active": true, "kinetic_energy": "H 96%", "motion": "stretches N–H symmetrically"}, {"frequency_cm-1": 3462, "symmetry": "Au (∥ c)", "relative_intensity": 17, "raman_active": false, "kinetic_energy": "H 96%", "motion": "stretches N–H symmetrically"}, {"frequency_cm-1": 3462, "symmetry": "Eg", "relative_intensity": null, "raman_active": true, "kinetic_energy": "H 96%", "motion": "stretches N–H symmetrically"}, {"frequency_cm-1": 3463, "symmetry": "Bu", "relative_intensity": null, "raman_active": false, "kinetic_energy": "H 95%", "motion": "stretches N–H symmetrically"}, {"frequency_cm-1": 3465, "symmetry": "Eu (⊥ c)", "relative_intensity": 18, "raman_active": false, "kinetic_energy": "H 96%", "motion": "stretches N–H symmetrically"}, {"frequency_cm-1": 3474, "symmetry": "Bg", "relative_intensity": null, "raman_active": true, "kinetic_energy": "H 96%", "motion": "stretches N–H symmetrically"}, {"frequency_cm-1": 3544, "symmetry": "Bg", "relative_intensity": null, "raman_active": true, "kinetic_energy": "H 92%", "motion": "stretches N–H antisymmetrically"}, {"frequency_cm-1": 3544, "symmetry": "Ag", "relative_intensity": null, "raman_active": true, "kinetic_energy": "H 92%", "motion": "stretches N–H antisymmetrically"}, {"frequency_cm-1": 3545, "symmetry": "Eu (⊥ c)", "relative_intensity": 100, "raman_active": false, "kinetic_energy": "H 92%", "motion": "stretches N–H antisymmetrically"}, {"frequency_cm-1": 3546, "symmetry": "Au (∥ c)", "relative_intensity": 23, "raman_active": false, "kinetic_energy": "H 92%", "motion": "stretches N–H antisymmetrically"}, {"frequency_cm-1": 3549, "symmetry": "Eg", "relative_intensity": null, "raman_active": true, "kinetic_energy": "H 92%", "motion": "stretches N–H antisymmetrically"}, {"frequency_cm-1": 3552, "symmetry": "Bu", "relative_intensity": null, "raman_active": false, "kinetic_energy": "H 92%", "motion": "stretches N–H antisymmetrically"}]}, "structure": {"origin_choice": 2, "cell": {"a": 7.181, "c": 5.164}, "sites": [["Rb", "2c", 0.25, 0.25, 0.232], ["Al", "2a", 0.25, 0.75, 0], ["N", "8g", 0.0788, 0.6523, 0.2308], ["H", "8g", 0.0381, 0.4236, 0.8008], ["H", "8g", 0.0665, 0.7141, 0.4066]], "relaxed_in": "r²SCAN+rVV10", "starting_structure": "a measured one from the Crystallography Open Database"}, "ground_state": {"method": "r²SCAN+rVV10", "program": "dft", "energy_above_hull_meV_per_atom": 0, "magnetic_order": "none"}, "notes_on_the_results": {"notes": ["The Born charges, as means over directions and each element's atoms, are 1.21 for Rb, 2.32 for Al, −1.39 for N and 0.25 for H.", "The remaining notes are on the crystal's structure and ground state.", "Its volume ends 10% smaller than in the measured structure from which it began. The calculation leaves out thermal and zero-point expansion."]}, "run_times": {"this_property": ["r²SCAN+rVV10 finite-difference Γ-point phonons with their ground state (28 atoms, 48 k-points): 2.1 min on 16 vCPUs (Intel Xeon).", "r²SCAN DFPT permittivity and Born charges with their ground state (28 atoms, 48 k-points, further k-points of its own for the field's response): 11 s on 16 vCPUs (AMD EPYC).", "Together these used 36 vCPU-minutes."]}}